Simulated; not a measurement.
{"formula": "GeSe2", "space_group": "P2_1/c", "property": "point defect", "of": {"defect": "O on Se's site", "site": ["Se", "4e", 0.4259, 0.1705, 0.4034]}, "method": {"name": "HSE06 supercell at one k-point, with the atoms relaxed from where r²SCAN+rVV10 left them after a search in PBEsol, and corrected for its size, with r²SCAN+rVV10's changes of energy in a larger supercell of 192 atoms", "program": "VASP 6.6.1, with our DFT code for the band gap and the permittivities, and pydefect 0.10.1 for the correction", "known_error": "This sort of defect wasn't checked systematically, but donors' levels deeper than 0.1 eV were 0.3 eV from measured ones on average, and anion vacancies' 0.5 eV; those tests had no larger supercell and no relaxation in the hybrid."}, "notes": ["An electron that might trap itself beside it wasn't sought. Only the nearest neighbours are listed, so longer bonds may be left out. An element's sites are numbered in the order in which the structure lists them.", "The remaining notes are on the crystal's structure and ground state.", "A real form can lie above another if it is made at high pressure or temperature. DFT can also misrank two forms, as r²SCAN puts rutile above anatase, and hcp Co above bcc.", "The gap in r²SCAN+rVV10 is typically 20 to 30% too narrow, by our tests."], "caution": "Some of these results are doubtful; see the notes after them.", "structure": {"cell": {"a": 7.035, "b": 16.937, "c": 11.844, "beta": 90.84}, "sites": [["Ge", "4e", 0.1708, 0.1492, 0.2772], ["Ge", "4e", 0.1592, 0.5005, 0.2994], ["Ge", "4e", 0.342, 0.1537, 0.7216], ["Ge", "4e", 0.326, 0.6903, 0.2269], ["Se", "4e", 0.0824, 0.6605, 0.0948], ["Se", "4e", 0.1585, 0.2449, 0.1334], ["Se", "4e", 0.174, 0.0223, 0.1927], ["Se", "4e", 0.2296, 0.116, 0.9019], ["Se", "4e", 0.2774, 0.0358, 0.6195], ["Se", "4e", 0.326, 0.6775, 0.791], ["Se", "4e", 0.3278, 0.6071, 0.3863], ["Se", "4e", 0.4259, 0.1705, 0.4034]], "relaxed_in": "r²SCAN+rVV10", "starting_structure": "a calculated one from the Materials Project"}, "values": {"host_band_gap_eV": 2.51, "stable_charges": [0, -2], "further_charges_may_be_stable": true, "transition_levels": [{"charges": "0/-2", "above_valence_band_eV": 2.51, "below_conduction_band_eV": 0.0}]}, "ground_state": {"method": "r²SCAN+rVV10", "program": "our DFT code", "energy_above_hull_meV_per_atom": 9, "magnetic_order": "none"}, "notes_on_the_results": {"notes": ["Charges from +2 to −2 were calculated, in a supercell of 96 atoms whose images lie 13.7 Å apart. There, at one mean-value k-point, away from Γ, VASP relaxed 78 defect structures with PBEsol, and then, with r²SCAN+rVV10, the best at each charge that the defect held. A relaxation stops, often at its first step in the second functional, once it is predicted to gain under 4 meV more in the first or 8 meV in the second, and that gain is counted. One that runs out of steps may have up to 50 meV left. The size correction (after Kumagai and Oba) uses a static permittivity of 5.4 to 9.5 by axis. Each of three sites of Se had its own search through the charges. The numbers here are for the site Se8, on which the defect costs least in r²SCAN+rVV10, to within 0.1 eV, in mid-gap. Of the eight sites that Se has, only three were calculated.", "VASP then relaxed the perfect cell and five of the defect's structures in HSE06, on the same lattice but without dispersion forces. The perfect cell's atoms moved by up to 0.03 Å, which gained 0.11 eV, and the defect's structures were given the same moves beforehand. The valence-band top is the perfect cell's highest level, moved by r²SCAN's step from its k-point to the true top. The gap of 2.51 eV is HSE06's by our DFT code on r²SCAN's structure, plus the 0.07 eV by which relaxing widened it at the cell's k-point.", "With r²SCAN+rVV10, VASP also relaxed the states that are stable or nearly so in a larger supercell, of 192 atoms whose images lie 18.3 Å apart, and corrected them likewise. That changed their energies by −0.15 eV at 0, −0.15 eV at −1 and −0.17 eV at −2. HSE06 wasn't run in that cell, and its energies at those charges are given the same changes.", "As the Fermi level rises through the gap, the defect's charge goes from 0 to −2. (0/−2) lies 2.51 eV above the valence-band top and 0.00 eV below the conduction-band bottom. It takes more than one electron at once, but there the charge −1 lies 0.09 eV higher, so near that a negative U isn't shown. No positive state was found to be stable in the gap (though the crossing (+2/0) lies only 0.48 eV inside the valence band).", "Counting from the valence-band top, the study from r²SCAN+rVV10's energies, in HSE06's gap of 2.44 eV on r²SCAN's structure, has (0/−2) at 2.32 eV.", "At a charge of 0, it has 2 Ge at 1.81 Å, where Se had 2 Ge at 2.35 Å, and lies 0.7 Å off the site. At a charge of −2, it has 2 Ge at 1.79 Å, where Se had 2 Ge at 2.35 Å, and lies 0.9 Å off the site, and 2 Se atoms have moved 0.8 to 1.0 Å off their sites.", "The defect's own relaxation in HSE06 gained 0.05 eV at +2, 0.10 eV at +1, 0.01 eV at 0, 0.03 eV at −1 and 0.03 eV at −2.", "At a charge of 0 at least one starting structure didn't settle, or rearranged the whole cell, and is left out. That near the conduction-band bottom, and at so high a charge, (0/−2) may not lie in the gap at all, given the error of the correction for the cell's size.", "The levels on the other sites are only for information, and are from r²SCAN+rVV10's energies in the first supercell, counted from HSE06's valence-band top. On Se3 it costs 0.10 eV more in mid-gap, and has (0/−2) unsettled at 2.40 eV, though that isn't settled. On Se4 it costs 0.23 eV more in mid-gap, and has (0/−2) unsettled at 2.28 eV. On Se3 the levels aren't settled, since at a charge of −2 the whole cell rearranged. Started from the same rearrangement, the perfect supercell gains nothing that matters in PBEsol, so the rearrangement is the defect's own, and reaches too far for this cell. So a lower state on another site may have been missed.", "HSE06 often makes so wide a gap too narrow, by a few tenths of an eV or, in the widest, by over 2 eV, so levels may lie further from one edge or both than is given, and one just inside the true gap may be missed.", "The remaining notes are on the crystal's structure and ground state.", "The crystal lies 9 meV per atom above another structure of this formula, one from the Materials Project in space group I-42d, whose strongest bonds, judged by their lengths, form a three-dimensional network."]}, "run_times": {"this_property": ["Our DFT code, r²SCAN single point (48 atoms, 8 k-points): 43 s on 4 vCPUs (AMD EPYC 9R45).", "Our DFT code, r²SCAN single point (48 atoms, 36 k-points): 36 s on 16 vCPUs (AMD EPYC).", "Our DFT code, r²SCAN single point with band energies, 4 runs (48 atoms): from 37 s (8 k-points, bands at 10 k-points) to 62 s (8 k-points, bands at 27 k-points) on 16 vCPUs (Intel Xeon), summing to 3.1 min.", "Our DFT code, HSE06 single point with band energies (48 atoms, 4 k-points, bands at 2 k-points): 50 min on 32 vCPUs (AMD EPYC).", "Our DFT code, r²SCAN DFPT Γ-point phonons, permittivity and Born charges with their ground state (48 atoms, 12 k-points, 30-point k-mesh for the density and further k-points of its own for the field's response): 30 min on 16 vCPUs (Intel Xeon).", "pydefect, finite-size charge corrections, 99 runs: 2 to 11 s each on 4 vCPUs, summing to 4.2 min.", "Its runs, timed or not, include those on the perfect crystal, and the semilocal search for the defect's structures."]}}